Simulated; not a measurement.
{"formula": "MgIn2SnAs4", "space_group": "I-42m", "property": "point defect", "of": {"defect": "In on Mg's site"}, "method": {"name": "r²SCAN+rVV10 supercell at one k-point, searched from several starting structures in PBEsol, corrected for its size, and set against HSE06's band edges", "program": "VASP 6.6.1, with our DFT code for the band edges and the permittivity, and pydefect 0.10.1 for the correction", "known_error": "This sort of defect wasn't checked systematically, but donors' levels deeper than 0.1 eV were 0.4 eV from measured ones on average, and anion vacancies' 0.6 eV; formation energies were 0.5 eV off for Schottky and Frenkel pairs, nearly all in halides, and a like calculation of neutral oxygen vacancies was 0.8 eV off."}, "notes": ["Charges from +1 to −1 were calculated, in a supercell of 48 atoms whose images lie 11.3 Å apart. There, at one mean-value k-point, away from Γ, VASP relaxed ten defect structures with PBEsol, and then, with r²SCAN+rVV10, the best at each charge that the defect held. A relaxation stops, often at its first step in the second functional, once it is predicted to gain under 4 meV more in the first or 8 meV in the second, and that gain is counted. One that runs out of steps may have up to 50 meV left. The size correction (after Kumagai and Oba) uses a static permittivity of 13.5 to 13.7 by axis.", "Only the nearest neighbours are listed, so longer bonds may be left out."], "caution": "Some of these results are doubtful; see the notes after them.", "values": {"host_band_gap_eV": 0.92, "stable_charges": [1, 0], "transition_levels": [{"charges": "+1/0", "above_valence_band_eV": 0.91, "below_conduction_band_eV": 0.01, "kind": "shallow donor"}], "formation_energy_with_fermi_level_at_valence_band_top_eV": {"+1": -0.64, "0": 0.27}, "formation_energy_with_fermi_level_in_mid_gap_eV": -0.19, "growth_for_these_energies": {"favours_the_defect": "most", "chemical_potentials_from_elements_at_0_K_eV": {"In": -0.54, "Mg": -1.25}, "in_equilibrium_with": ["solid InAs from the Materials Project", "solid SnAs from the Materials Project"]}, "opposite_growth": {"chemical_potentials_from_elements_at_0_K_eV": {"In": -0.66, "Mg": -1.26}, "in_equilibrium_with": ["solid MgSnAs₂ from the Materials Project", "solid Mg₃As₂ from the Materials Project", "solid MgAs₄ from the Materials Project"], "adds_to_formation_energy_eV": 0.11}}, "structure": {"cell": {"a": 6.075, "c": 12.02}, "sites": [["Mg", "2a", 0, 0, 0], ["In", "4d", 0, 0.5, 0.25], ["Sn", "2b", 0, 0, 0.5], ["As", "8i", 0.2493, 0.2493, 0.1229]], "relaxed_in": "r²SCAN+rVV10", "starting_structure": "a calculated one, made by putting other elements into a structure from the Materials Project or the Crystallography Open Database and relaxing it with the learned potential PET-OMat"}, "ground_state": {"method": "r²SCAN+rVV10", "program": "our DFT code", "energy_above_hull_meV_per_atom": 0, "magnetic_order": "none"}, "notes_on_the_results": {"notes": ["Aligned by the mean electrostatic potential, HSE06's valence-band top lies 0.16 eV below r²SCAN+rVV10's, and its conduction-band bottom 0.13 eV above r²SCAN+rVV10's, whose gap is 0.63 eV with the supercell's settings. These values leave out spin–orbit coupling, which narrows the ground state's gap by 0.10 eV. Unless it is said below, a deep level stays put while those edges move, so its depth changes by that edge's shift.", "The level (+1/0) is shallow: no deeper state of its electron was found by a search that began in PBEsol, and a hydrogen-like model with a calculated band mass of 0.077 free-electron masses binds it by under 0.01 eV.", "At a charge of +1, it has 4 As at 2.65 Å, where Mg had 4 As at 2.60 Å.", "At a charge of −1 the extra electrons spread widely from each of the search's usual starting structures that settled in PBEsol, whose conduction band lies too low. So four distorted starting structures were relaxed again at a k-point where that band lies 0.29 eV higher. The lowest structure that kept those electrons localised gave no such state back at the usual k-point, with its atoms held. A DX centre isn't ruled out.", "With the Fermi level less than 0.64 eV above the valence-band top its energy is below zero, so it would form until it had pushed the Fermi level back.", "The remaining notes are on the crystal's structure and ground state.", "At its size, the gap in r²SCAN+rVV10 is typically 20 to 40% too narrow, by our tests, and can be under half the real one."]}, "run_times": {"this_property": ["Our DFT code, r²SCAN single point, 2 runs (8 atoms): 7 s (75 k-points) and 7 s (200 k-points) on 4 vCPUs.", "Our DFT code, r²SCAN single point with band energies, 3 runs (8 atoms): from 8 s (5×5×5 k-mesh, bands at 3 k-points) to 20 s (5×5×5 k-mesh, bands at 70 k-points) on 4 vCPUs, summing to 36 s.", "Our DFT code, HSE06 single point (8 atoms, 75 k-points): 20 s on 16 vCPUs (AMD EPYC).", "Our DFT code, r²SCAN DFPT Γ-point phonons, permittivity and Born charges with their ground state (8 atoms, 200 k-points, further k-points of its own for the field's response): 6 s on one H100 GPU.", "pydefect, finite-size charge corrections, 12 runs: 2 to 3 s each on 4 vCPUs (AMD EPYC), summing to 26 s.", "Its runs, timed or not, include those on the perfect crystal, and any on an element, but not those behind its hull of competing phases."]}}